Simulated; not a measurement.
{"formula": "La2SnSi2", "space_group": "Cmmm", "property": "Mössbauer parameters", "of": {"nucleus": "119Sn"}, "method": {"name": "r²SCAN", "program": "dft", "known_error": "In our tests its isomer shifts missed 27 measured ones by 0.12 mm/s on average, and its splittings were typically a quarter off, and too large for tin(II)."}, "notes": ["The parameters are for atoms at rest. Velocities are for the γ ray of 23.87 keV. The splitting has the sign of eQVzz, for the excited level's tabulated quadrupole moment Q of −132 mb (Stone, IAEA, INDC(NDS)-0833, 2021).", "The isomer shift is against CaSnO₃ or SnO₂, from the density at the nucleus by a straight line that is fitted to the measured shifts of 27 sites. How well it ranks similar crystals hasn't been tested.", "Spin–orbit coupling is left out, which can move the gradients at and beside Sn. In our tests it moved some heavy elements' by next to nothing, and Bi's in Bi₂Se₃ by over half.", "Where the asymmetry is near 1, the signs and Vzz's axis say little."], "caution": "The crystal's structure or ground state is in some doubt; see the notes after the results.", "values": {"sites": {"Sn": {"isomer_shift_mm_per_s": 2.28, "quadrupole_splitting_mm_per_s": 2.17, "Vzz_1e21_V_per_m2": -23.5, "asymmetry": 0.85, "Vzz_axis": "along c"}}}, "structure": {"cell": {"a": 3.927, "b": 14.586, "c": 4.453}, "sites": [["La", "4i", 0, 0.1313, 0], ["Sn", "2c", 0.5, 0, 0.5], ["Si", "4j", 0, 0.2962, 0.5]], "relaxed_in": "r²SCAN", "starting_structure": "a calculated one from the Alexandria database"}, "ground_state": {"method": "r²SCAN", "program": "dft", "energy_above_hull_meV_per_atom": 8, "magnetic_order": "none"}, "notes_on_the_results": {"notes": ["By Löwdin's projections, Sn's valence shell holds 1.49 s and 2.75 p electrons, of which the p orbital along the axis of Vzz holds 1.11 electrons, and the two across it 0.82 each on average. These counts move charge from anions to cations, so they compare only between sites with like neighbours, and to about 0.03 electron. In our tests such counts followed large changes of a gradient, but not always those of about 10%. In a few test crystals an s electron was worth about +3.6 mm/s of shift, and a p electron −0.4.", "The remaining notes are on the crystal's structure and ground state.", "Learned potentials relaxed some other structures of this formula and put them higher, and DFT didn't calculate them, so one may still be lower."]}, "run_times": {"this_property": ["r²SCAN single point with electric field gradients (5 atoms, 3,234 k-points): 15 s on 16 vCPUs (AMD EPYC).", "r²SCAN single point with electric field gradients (5 atoms, 1,512 k-points): 17 s on 4 vCPUs (AMD EPYC).", "r²SCAN single point (5 atoms, 720 k-points): 12 s on 4 vCPUs (AMD EPYC).", "Together these used 5.9 vCPU-minutes."]}}